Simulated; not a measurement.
{"formula": "CaO", "space_group": "Fm-3m", "property": "band gap's change with temperature", "method": {"name": "the non-adiabatic theory of Allen, Heine and Cardona, with r²SCAN's electrons and harmonic phonons from displaced atoms in a supercell, and a learned potential's thermal expansion", "program": "VASP 6.6.1, with our DFT code for the Born charges, the electronic permittivity and the expansion's effect on the gap; UPET 0.3.1 for the learned potentials; phonopy 4.13.0 to test the phonons; and our own scripts for the force constants, the longest polar waves, Fröhlich's estimate and the expansion", "known_error": "In our tests on tetrahedral group IV, III–V and II–VI semiconductors, 12 slopes near 300 K were typically 12% off measurement, mostly too gentle, and 15 zero-point shifts 40% off (most against the values in Miglio et al., arXiv:2011.12765), mostly too large in size, but other crystals may err far more: in LiH the method missed nearly all of the gap's measured fall from 0 to 300 K."}, "notes": ["Each shift, and each change of the cell, is from the static crystal, whose atoms are at rest. A band edge's shift is positive upward in energy. The edges' wave vectors are the ground state's, and a real or warm crystal may order its valleys otherwise. Excitons, spin–orbit coupling and the phonons' anharmonicity are left out.", "The thermal expansion is by the quasi-harmonic approximation to first order, in the learned potential PET-OMAD, on a structure that the potential relaxed and DFT didn't. Its strains are put on the cell that is given, and DFT gives their effect on the gap.", "Such potentials' expansions are typically 10 to 20% off measurement, and sometimes far more.", "The phonons were calculated in one supercell, of 54 atoms and with one wave vector for its electrons, and interpolated to a mesh of 36×36×36, with a correction for longer polar waves.", "A broadening of the levels by 20 meV leaves the polar phonons' part of the slope unsure by about 20%, and usually too steep.", "Fröhlich's binding, αħω, is what the field of the polar phonons alone would give a carrier at its band edge, and is only for comparison. Its mass is the square of the mean of √m over directions and over the edge's bands, a polar phonon's energy from the edge.", "The gap at 300 K is the ground state's gap plus the shift, so it has that gap's error.", "The remaining notes are on the crystal's structure and ground state.", "The gap in r²SCAN is typically 20 to 30% too narrow, by our tests."], "values": {"slope_at_300_K_meV_per_K": -0.26, "zero_point_shift_meV": -373, "shift_at_300_K_meV": -398, "change_from_0_to_300_K_meV": -25, "band_gap_at_300_K_in_r²SCAN_eV": 3.8, "by_vibrations_at_a_fixed_lattice": {"slope_at_300_K_meV_per_K": -0.27, "zero_point_shift_meV": -375, "shift_at_300_K_meV": -401}, "by_thermal_expansion": {"slope_at_300_K_meV_per_K": 0.01, "zero_point_shift_meV": 2, "shift_at_300_K_meV": 3}, "valence_edge_at_a_fixed_lattice": {"at": "Γ", "slope_at_300_K_meV_per_K": 0.22, "zero_point_shift_meV": 231, "shift_at_300_K_meV": 256}, "conduction_edge_at_a_fixed_lattice": {"at": "X", "slope_at_300_K_meV_per_K": -0.05, "zero_point_shift_meV": -144, "shift_at_300_K_meV": -144}, "frohlich_coupling": {"hole": 3.5, "electron": 2.3}, "frohlich_binding_meV": {"hole": 243, "electron": 163}, "frohlich_mass_m_e": {"hole": 1.4, "electron": 0.61}, "mean_electronic_permittivity": 3.5, "mean_static_permittivity": 14.2, "mean_polar_phonon_meV": 70, "mean_phonon_meV": 36, "rms_displacement_along_one_axis_pm": {"O": {"0 K": 5.8, "300 K": 7.8}, "Ca": {"0 K": 4.4, "300 K": 7.1}}, "volume_change_in_a_learned_potential_percent": {"0 K": 0.84, "300 K": 1.47}}, "measured": ["The measured band gap is 7 eV, at an unstated temperature, taken here to be of the form with space group Fm-3m (quoted by Jana and Śmiga, arXiv:2611.38481, 2026).", "A measured gap includes the effects of vibrations and of spin–orbit coupling, which usually narrow it, and an optical one is lower again by the exciton's binding. Where the gap is indirect, a value that isn't said to be direct or indirect may be the lowest direct gap.", "Measured: band gap 7.0 eV.", "Measured: band gap 7.09 eV (rock-salt).", "Measured: band gap 7.0 eV (NaCl type, approximate value).", "Measured: electronic permittivity 3.33 (rocksalt).", "Measured: electronic permittivity 3.3 (rock-salt).", "Measured: electronic permittivity 3.28 (square of refractive index).", "Measured: static permittivity 12 (NaCl type).", "Measured: static permittivity 11.8 (NaCl type)."], "structure": {"cell": {"a": 4.795}, "sites": [["Ca", "4a", 0, 0, 0], ["O", "4b", 0.5, 0.5, 0.5]], "relaxed_in": "r²SCAN", "starting_structure": "a measured one from the Crystallography Open Database"}, "ground_state": {"method": "r²SCAN", "program": "our DFT code", "energy_above_hull_meV_per_atom": 0, "band_gap_eV": 4.2, "magnetic_order": "none"}, "notes_on_the_results": {"notes": ["A second learned potential, PET-MAD, gives its own expansion, likewise of a structure that it relaxed, which moves the gap by +2 meV at 0 K and +3 meV at 300 K, with a slope of +0.005 meV/K.", "Halving that mesh moves the shifts at 0 and 300 K by 4 and 10 meV, and the slope by 0.06 meV/K.", "In VASP's runs for the vibrations, the gap between the wave vectors of the ground state's edges is 4.21 eV before any shift."]}, "run_times": {"this_property": ["Our DFT code, r²SCAN single point, 8 runs (2 atoms): from 1 s (11×11×11 k-mesh) to 3 s (7×7×7 k-mesh) on 4 vCPUs (Intel Xeon), summing to 10 s.", "Our DFT code, r²SCAN DFPT permittivity and Born charges with their ground state (2 atoms, 7×7×7 k-mesh, 8×8×8 k-mesh for the field's response in a reduced basis): 10 s on 4 vCPUs (Intel Xeon).", "The learned potential PET-OMAD, relaxation, and quasi-harmonic phonons in supercells (2-atom unit cell): 26 s on 4 vCPUs (AMD EPYC).", "Our DFT code, r²SCAN single point with band energies, 7 runs (2 atoms, 7×7×7 k-mesh, bands at 48 k-points): 1 s each on 4 vCPUs (Intel Xeon), summing to 7 s.", "The learned potential PET-MAD, relaxation, and quasi-harmonic phonons in supercells (2-atom unit cell): 35 s on 4 vCPUs (AMD EPYC)."]}}